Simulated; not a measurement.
{"title": "Mn dissolved in ZrSi₂", "series": ["Guests in ZrSi₂, between the sites", "Guests in ZrSi₂, on the Si site", "Guests in ZrSi₂, on the Zr site", "Mn in silicides, between the sites", "Mn in silicides, on a metal's site", "Mn in silicides, on a non-metal's site"], "method": "Plane-wave PAW DFT in our DFT code, in a neutral periodic cell of the ideal crystal, of fixed size, at 0 K, with no zero-point energy or spin–orbit coupling. The learned potential PET-MAD-S 1.6 proposed starting structures, and gives none of the values. r²SCAN relaxed them with quicker settings: a 2×2×2 k-mesh, a smearing of 0.2 eV, coarser grids, larger cores for a host's late metals, and plane waves that fade out around 390 eV. r²SCAN's energies are single points at those structures, on a 5×5×5 mesh (interpolated from a coarser one) with that cutoff at 510 eV and a search for lower electronic and magnetic states, and are extrapolated from a smearing of 0.1 eV to none. PBEsol, RPBE and optB86b-vdW gave single points on the coarse mesh, with spin only where r²SCAN has moments and with those structures stretched to each one's own lattice, and take r²SCAN's correction for the mesh.", "definitions": "A solution energy is that of putting one guest atom in the crystal, and is positive where that costs energy. The guest comes from face-centred cubic Mn (not the measured α phase), begun antiferromagnetic, whose atoms' moments, in μB, are 3.7 in r²SCAN, 0.8 in PBEsol, 2.1 in RPBE and 1.3 in optB86b-vdW. A removed host atom goes to a reservoir at either of two limits. Each is where the host meets that pure element (hexagonal close-packed Zr; diamond-cubic Si) or, if that comes first, where the other element's vacancies cost nothing. Each method has its own limits, which are named as in r²SCAN. These are outer bounds, which ignore antisites, the host's other compounds and any that the guest would form. A relaxation volume is by how much the defect would swell the crystal at a fixed shape (which the bulk modulus also assumes), from the cell's pressure. The strain energy is roughly what that swelling would take off the solution energy, and hasn't been taken off. A route's highest saddle includes the making of any vacancy, and so is its activation energy in equilibrium, along its easiest direction. Routes and sites that aren't listed aren't compared, and may be lower.", "known_errors": "These solution energies haven't been checked against measurements. Interstitials' barriers in compounds haven't been checked against measurements. In compounds, activation energies were on average 51% off the measured ones, and 9 of 10 were too high. That misses our mark for the values. In tests, a final mesh 1.6 times as dense moved 9 solution energies by 0.03 eV on average (0.9% of their size, and 0.06 eV at most). Cells of twice the size moved 15 solution energies by 0.05 eV on average (1.4% of their size, and 0.19 eV at most). VASP in our DFT code's place moved 9 solution energies by 0.01 eV on average (0.3% of their size, and 0.03 eV at most).", "host": {"name": "ZrSi₂", "structure": "ZrSi₂ type (C49)", "space_group": "Cmcm (63)", "r²SCAN lattice constants, Å": [3.688, 14.868, 3.666], "r²SCAN bulk modulus, GPa": 133, "supercell": "120 sites, at least 13.93 Å from their images", "formation energy, eV per atom": {"r²SCAN": -0.66, "PBEsol": -0.76, "RPBE": -0.63, "optB86b-vdW": -0.67}, "r²SCAN mean Bader charges, e": {"Zr": 1.44, "Si": -0.72}, "r²SCAN chemical potentials, in eV from the pure elements'": {"Zr-rich (where Si vacancies cost nothing)": {"Zr": -0.4, "Si": -0.79}, "Si-rich": {"Zr": -1.99, "Si": 0.0}}}, "sites": {"on the Zr site": {"solution energy, eV": {"against pure Zr": {"r²SCAN": 2.68, "PBEsol": 3.0, "RPBE": 2.62, "optB86b-vdW": 2.9}, "Zr-rich (where Si vacancies cost nothing)": {"r²SCAN": 2.28, "PBEsol": 3.0, "RPBE": 2.39, "optB86b-vdW": 2.9}, "Si-rich": {"r²SCAN": 0.69, "PBEsol": 0.73, "RPBE": 0.73, "optB86b-vdW": 0.89}}, "agreement": "r²SCAN, PBEsol, RPBE and optB86b-vdW put its value against pure Zr from 2.62 to 3.00 eV, a spread of 14% of r²SCAN's value.", "in r²SCAN": {"guest's nearest atoms' distances, Å": {"Si": [2.63, 2.64, 2.64, 2.64, 2.7, 2.7, 2.71, 2.71, 3.12, 3.12]}, "guest's Bader charge, e": 0.72, "guest's Bader volume, Å³": 11.9, "guest's moment, μB": 3.56, "relaxation volume, Å³": -4.7, "those distances in the perfect crystal, Å": {"Si": [2.72, 2.72, 2.72, 2.72, 2.82, 2.82, 2.82, 2.82, 2.98, 2.98]}, "guest's distance from the site, Å": 0.22, "largest move of a host atom, Å": 0.1, "strain energy of the fixed cell, eV": 0.0, "atoms around the guest (x y z from it, Å)": "Si 0.00 -1.91 1.81; Si 0.00 -1.91 -1.82; Si -1.83 -1.90 -0.01; Si 1.84 -1.90 0.00; Si -1.77 0.98 1.79; Si 1.78 0.98 1.79; Si -1.77 0.98 -1.80; Si 1.78 0.98 -1.80; Si -1.82 2.53 -0.01; Si 1.82 2.53 -0.01"}}, "on the Si site": {"solution energy, eV": {"against pure Si": {"r²SCAN": 0.62, "PBEsol": 1.31, "RPBE": 0.83, "optB86b-vdW": 1.11}, "Zr-rich (where Si vacancies cost nothing)": {"r²SCAN": -0.17, "PBEsol": 0.17, "RPBE": 0.0, "optB86b-vdW": 0.1}, "Si-rich": {"r²SCAN": 0.62, "PBEsol": 1.31, "RPBE": 0.83, "optB86b-vdW": 1.11}}, "agreement": "r²SCAN, PBEsol, RPBE and optB86b-vdW put its value against pure Si from 0.62 to 1.31 eV, a spread of 111% of r²SCAN's value.", "in r²SCAN": {"guest's nearest atoms' distances, Å": {"Si": [2.58, 2.58, 2.58, 2.58], "Zr": [2.9, 2.9, 2.91, 2.91]}, "guest's Bader charge, e": 0.31, "guest's Bader volume, Å³": 14.0, "guest's moment, μB": 3.83, "relaxation volume, Å³": 2.6, "those distances in the perfect crystal, Å": {"Si": [2.6, 2.6, 2.6, 2.6], "Zr": [2.82, 2.82, 2.82, 2.82]}, "guest's distance from the site, Å": 0.02, "largest move of a host atom, Å": 0.11, "strain energy of the fixed cell, eV": 0.0, "atoms around the guest (x y z from it, Å)": "Si -1.83 0.01 1.82; Si -1.83 0.01 -1.82; Si 1.83 0.01 1.82; Si 1.83 0.01 -1.82; Zr 0.00 -2.18 1.91; Zr 0.00 -2.18 -1.91; Zr 1.91 2.19 0.00; Zr -1.91 2.19 0.00; Si 1.80 -2.83 0.00; Si -1.80 -2.83 0.00; Si 0.00 2.87 -1.81; Si 0.00 2.87 1.81", "each Wyckoff site's energy over the lowest, with the quicker settings, eV": [["4c", 0.1], ["4c", 0.0]]}}, "added, as an interstitial": {"solution energy, eV": {"r²SCAN": -0.26, "PBEsol": -0.59, "RPBE": -0.49, "optB86b-vdW": -0.52}, "agreement": "r²SCAN, PBEsol, RPBE and optB86b-vdW put it from -0.59 to -0.26 eV, a spread of 127% of r²SCAN's value.", "in r²SCAN": {"form": "The guest lies off the sites, 1.99 Å from the nearest.", "guest's nearest atoms' distances, Å": {"Si": [2.21, 2.21, 2.21, 2.21, 2.23]}, "guest's Bader charge, e": -0.67, "guest's Bader volume, Å³": 12.5, "guest's moment, μB": 0.0, "relaxation volume, Å³": 10.5, "atoms around the guest (x y z from it, Å)": "Si 0.00 0.83 2.05; Si 0.00 0.83 -2.05; Si -2.05 0.84 0.00; Si 2.05 0.84 0.00; Si 0.00 -2.23 0.00; Zr 0.00 2.91 0.00; Zr 1.86 -1.35 -1.86; Zr -1.86 -1.35 -1.86; Zr -1.86 -1.35 1.86; Zr 1.86 -1.35 1.86", "strain energy of the fixed cell, eV": 0.02}}}, "compared": {"Zr-rich (where Si vacancies cost nothing)": {"lowest of these sites": {"r²SCAN": "interstitial", "PBEsol": "interstitial", "RPBE": "interstitial", "optB86b-vdW": "interstitial"}, "each route's highest saddle over the guest on its lowest site, eV": {"as an interstitial": {"r²SCAN": 3.46, "PBEsol": 4.03, "RPBE": 3.65, "optB86b-vdW": 3.95}, "by Zr vacancies": {"r²SCAN": 9.63, "PBEsol": 11.01, "RPBE": 9.52, "optB86b-vdW": 10.54}}, "lowest of these routes": {"r²SCAN": "as an interstitial", "PBEsol": "as an interstitial", "RPBE": "as an interstitial", "optB86b-vdW": "as an interstitial"}}, "Si-rich": {"lowest of these sites": {"r²SCAN": "interstitial", "PBEsol": "interstitial", "RPBE": "interstitial", "optB86b-vdW": "interstitial"}, "each route's highest saddle over the guest on its lowest site, eV": {"as an interstitial": {"r²SCAN": 3.46, "PBEsol": 4.03, "RPBE": 3.65, "optB86b-vdW": 3.95}, "by Zr vacancies": {"r²SCAN": 6.46, "PBEsol": 6.45, "RPBE": 6.2, "optB86b-vdW": 6.52}}, "lowest of these routes": {"r²SCAN": "as an interstitial", "PBEsol": "as an interstitial", "RPBE": "as an interstitial", "optB86b-vdW": "as an interstitial"}}}, "run_times": ["r²SCAN relaxation of the perfect supercell, in our DFT code (120 atoms): 83 s on 16 vCPUs (AMD EPYC).", "r²SCAN single points at the full cutoff, on the fine mesh with a search for lower electronic states, and on the coarse mesh, in our DFT code, 8 runs (120 to 121 atoms): 28 to 48 s each on one H100.", "single points in PBEsol, RPBE, optB86b-vdW, in our DFT code, 4 runs (120 to 121 atoms): 12 to 100 s each on one H100.", "relaxations of a reference crystal or molecule in each functional, in our DFT code, 8 runs (2 to 8 atoms): 6 to 105 s each on 8 vCPUs (AMD EPYC, AMD EPYC 9755).", "a search for single sites' forms with the learned potential PET-MAD-S 1.6, which only proposes structures, 2 runs (120 atoms): 117 to 290 s each on 4 vCPUs (AMD EPYC).", "r²SCAN relaxations of one site, in our DFT code, 2 runs (120 atoms): 337 to 950 s each on 8 vCPUs (AMD EPYC 9755).", "a search for forms and paths with the learned potential PET-MAD-S 1.6, which only proposes structures (121 atoms): 1,762 s on 8 vCPUs (Intel Xeon).", "a stretch of the search for the lowest path, which is many r²SCAN relaxations and elastic bands, in our DFT code, 2 runs (121 atoms): 873 to 1,336 s each on one H100.", "a search for forms and paths with the learned potential PET-OMat-S 1.0, which only proposes structures (121 atoms): 940 s on 8 vCPUs (AMD EPYC)."]}